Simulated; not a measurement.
{"formula": "CaBi2O4", "space_group": "R3m", "property": "band gap under pressure", "method": {"name": "r²SCAN, from cells of slightly less and more volume with the shape and atoms relaxed, at 0 K", "program": "dft", "known_error": "In our tests of r²SCAN on nine mostly stiff crystals without moments, the gap's dE/d ln V was on average 1.0 eV from the measured one and its dE/dP 7 meV per GPa, though a soft crystal's error per GPa can be many times that."}, "notes": ["The slopes leave out spin–orbit coupling, which can change them.", "The remaining notes are on the crystal's structure and ground state.", "The gap in r²SCAN is typically 20 to 30% too narrow, by our tests.", "With spin–orbit coupling a gap in r²SCAN is usually too narrow, so it needn't be nearer the real one than the gap without."], "caution": "Some of these results are doubtful; see the notes after them.", "values": {"gap_slope_with_pressure_meV_per_GPa": -5.0, "gap_slope_with_log_volume_eV": 0.51, "least_direct_gap_slope_with_log_volume_eV": -0.53, "hydrostatic_bulk_modulus_GPa": 102}, "structure": {"cell": {"a": 7.008, "c": 17.048}, "sites": [["Ca", "3a", 0, 0, 0], ["Ca", "3a", 0, 0, 0.3758], ["Bi", "3a", 0, 0, 0.6188], ["Bi", "9b", 0.1683, 0.8317, 0.8306], ["O", "3a", 0, 0, 0.2381], ["O", "3a", 0, 0, 0.7474], ["O", "9b", 0.1536, 0.8464, 0.0891], ["O", "9b", 0.1787, 0.8213, 0.5831]], "relaxed_in": "r²SCAN", "starting_structure": "a calculated one from the Materials Project"}, "ground_state": {"method": "r²SCAN", "program": "dft", "energy_above_hull_meV_per_atom": 148, "band_gap_eV": 1.79, "band_gap_with_spin_orbit_eV": 1.47, "magnetic_order": "none"}, "notes_on_the_results": {"notes": ["With 2% less and more volume (steps of 0.02 in ln V), and the shape and atoms relaxed, the pressure changes by +2.11 and −1.96 GPa, which is a bulk modulus of 102 GPa. Each 1% of volume changes a by 0.26% and c by 0.47%.", "The r²SCAN gap changes by −12 meV when squeezed and by +8 meV when stretched, so dE/d ln V is 0.51 eV and dE/dP is −5.0 meV per GPa.", "The least direct gap changes by +10 meV when squeezed and by −12 meV when stretched, so its dE/d ln V is −0.53 eV and its dE/dP is 5.3 meV per GPa.", "A small strain leads to a lower energy, so the structure may be unstable, and these results are for it with its symmetry kept.", "A slope of under 1 eV in the volume is within the method's error, so even its sign is unsure.", "The remaining notes are on the crystal's structure and ground state.", "The crystal lies 148 meV per atom above another structure of this formula, one from the Materials Project in space group C2/c."]}, "run_times": {"this_property": ["r²SCAN relaxation in a fixed cell, 7 runs (14 atoms, 196 k-points): from 16 s (4 steps) to 28 s (5 steps) on 16 vCPUs, summing to 2.4 min.", "r²SCAN single point with band energies, 3 runs (14 atoms, 50 k-points): from 11 s (bands at 15 k-points) to 14 s (bands at 29 k-points) on 4 vCPUs (AMD EPYC), summing to 38 s.", "Together these used 40 vCPU-minutes."]}}